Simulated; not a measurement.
{"formula": "Sn3N4", "space_group": "Fd-3m", "property": "the gap and the moments in a hybrid functional", "method": {"name": "a hybrid functional, starting from the crystal as relaxed in r²SCAN", "program": "dft", "settings": {"hybrid": "r2SCAN0"}, "run_in": "r²SCAN0", "as_run": ["The DFT code calculated the crystal as relaxed in r²SCAN, with no atom moved, in r²SCAN0, which has 25% exact exchange at every range, with the rest of exchange and correlation from r²SCAN."], "in_general": "Bands and any moments are made self-consistent in the hybrid from the ground state's magnetic order, with atoms held and without spin–orbit coupling. The less a crystal screens, the more exact exchange it needs. In our tests against 125 nonmagnetic solids' measured gaps, HSE06 was mostly nearer where PBE0 gave under 5 eV, which averaged 0.5 too wide. PBE0 was nearer above. Beyond 6.5 eV both fell short. The DFT code gives the levels and the moments, and our own scripts find the band edges among them."}, "notes": ["The DFT code calculated the crystal as relaxed in r²SCAN, with no atom moved, in r²SCAN0, which has 25% exact exchange at every range, with the rest of exchange and correlation from r²SCAN."], "values": {"band_gap_by_r²SCAN0_in_eV": 2.57}, "structure": {"origin_choice": 2, "cell": {"a": 9.037}, "sites": [["Sn", "8a", 0.125, 0.125, 0.125], ["Sn", "16d", 0.5, 0.5, 0.5], ["N", "32e", 0.259, 0.259, 0.259]], "relaxed_in": "r²SCAN", "starting_structure": "a calculated one from the Materials Project"}, "notes_on_the_results": {"notes": ["Band gap (r²SCAN0): 2.57 eV, indirect, from a point near k = (0.62, 0.62, 0) to Γ. The least direct gap is 2.59 eV, at Γ. r²SCAN's own gap is 0.92 eV, and direct. Here k is in the reciprocal axes of the conventional cell."]}, "run_times": {"this_calculation": ["r²SCAN0 single point (14 atoms, 5×5×5 k-mesh): 14 s on 16 vCPUs (AMD EPYC).", "r²SCAN0 single point with band energies (14 atoms, 5×5×5 k-mesh, bands at 4 k-points): 49 s on 16 vCPUs (Intel Xeon).", "Together these used 17 vCPU-minutes."]}}